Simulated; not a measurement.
{"material": "amorphous Ge₃₄Te₆₆", "family": "selector and phase-change alloys", "design": {"base": "Te", "second": "Ge", "second_percent": 34, "third": null, "third_percent": 0, "fourth": null, "fourth_percent": 0}, "nominal_atomic_percent": {"Ge": 34.0, "Te": 66.0}, "method": "A learned potential (a NEP) cooled 6 melts of about 100 atoms (starting temperature 1200 K) at 0.7 K/ps, under 0.3 GPa, and another, PET-MAD, annealed them. r²SCAN+rVV10 then relaxed each glass's atoms and volume at 0 K. The melts were cooled under a load, which was chosen to bring six trial glasses near their measured densities. So fast a quench leaves more disorder than a real glass has, and the composition may really crystallise or unmix. VASP then calculated the cells in r²SCAN+rVV10 at one k-point, without spin. A cell counts as relaxed if no force is over 0.15 eV/Å. A learned potential proposes how the ions follow a strain or a field, and directions in which it slides are pinned. That can leave one cell's modulus a fifth too high. The moduli are Voigt's averages, an upper bound. Neighbours are counted within 0.4 Å of the sum of their covalent radii but not across four-membered rings, and their means are over the atoms. The mean bond length averages each kind of bond's median. The formation energy is from the elements' crystals and molecules, whose runs had their own cutoff and k-meshes, with no correction. The electrons' responses are plain r²SCAN's. The spectrum is of independent electrons on a finer mesh, with the empty bands raised by HSE06's shift. Tauc's line is fitted where α is 100,000 to 400,000 per cm. The index is at 1550 nm, from that spectrum alone. The index leaves out the defects' absorption, below the Tauc gap or under 0.25 eV in r²SCAN. A nearly gapless cell's index can be a fifth from the others'.", "check_against_measurements": {"summary": "Against measurements on chalcogenide films and glasses, this method's mean error, and its root-mean-square error in a change, were: density 3% low and 4% (32 cases, and 1 with no value); Young's modulus 14% low and 20% (32 cases); index 7% high and 11% (18 cases); dielectric constant κ 4% high and 24% (8 cases, and 2 with no value); Tauc gap 22% low and 29% (27 cases). Over amorphous materials of all sorts, they were 1% high and 2% for 50 bond lengths, and 1% high and 13% for 53 coordination numbers. Between like materials the Tauc gap did no better than predicting no change. There were too few cases to judge dielectric constant κ. No formation energy or thermal conductivity was compared.", "properties": {"density": {"bar": "met", "least_change_taken_as_resolved": "10%"}, "Young's modulus": {"bar": "missed, with an error in a change of 20%, against a bar of 13% and 44% for predicting no change", "least_change_taken_as_resolved": "22%"}, "refractive index": {"bar": "missed, with an error in a change of 11%, against a bar of 3.5% and 22% for predicting no change", "least_change_taken_as_resolved": "13%"}, "mean bond length": {"bar": "missed, with an error in a change of 2.7% among films, against a bar of 2% and 22% for predicting no change", "least_change_taken_as_resolved": "4%"}, "mean coordination number": {"bar": "missed, with an error in a change of 13% (15% among films), against a bar of 10% and 69% for predicting no change", "least_change_taken_as_resolved": "17%"}}, "failed": {"Tauc gap, between like materials": "an error in a change of 29%, against a bar of 9% and 24% for predicting no change"}}, "remarks": ["Tauc's line is fitted to the cells' mean r²SCAN spectrum of independent electrons, raised by that much, where α is 100,000 to 400,000 cm⁻¹."], "caution": "Some of these results are doubtful; see the notes after them.", "density_g_per_cm3": {"mean": 5.462, "standard_error": 0.023, "cells": 6}, "youngs_modulus_gpa": {"mean": 22.699, "standard_error": 1.275, "cells": 6}, "refractive_index": {"mean": 4.679, "standard_error": 0.067, "cells": 4}, "static_dielectric_constant": {"mean": 27.817, "standard_error": 1.106, "cells": 3}, "tauc_gap_ev": {"mean": 0.474, "standard_error": 0.036, "cells": 4}, "mean_coordination": {"mean": 2.727, "standard_error": 0.02, "cells": 6}, "mean_bond_length_angstrom": {"mean": 2.689, "standard_error": 0.014, "cells": 6}, "formation_energy_ev_per_atom": {"mean": 0.063, "standard_error": 0.003, "cells": 6}, "reuss_lower_bound_on_youngs_modulus_gpa": 20.755, "neighbours": {"Ge": {"Ge": {"number": 0.265, "median_distance_angstrom": 2.534}, "Te": {"number": 3.304, "median_distance_angstrom": 2.67}}, "Te": {"Ge": {"number": 1.702, "median_distance_angstrom": 2.67}, "Te": {"number": 0.591, "median_distance_angstrom": 2.832}}}, "spectrum": {"note": "Near and below the gap it includes the defect states that so fast a quench leaves.", "photon_energy_ev": [0.5, 1.0, 1.5, 2.0, 2.5, 3.0, 3.5], "epsilon_2": [1.804, 8.579, 13.803, 15.19, 14.848, 14.521, 13.455]}, "notes_on_the_results": {"remarks": ["Cell 1 gave no response to a field. Its gap in r²SCAN is under 0.25 eV, which is too narrow for a finite field.", "Cell 2's response to a field is kept, but is doubtful. Its gap in r²SCAN is under 0.25 eV on the spectrum's finer mesh, and defect levels often inflate such a cell's ε∞, which here is 16.5.", "Where a cell's gap on that mesh is over 0.25 eV, ε∞ is 17.5, 15.8.", "HSE06's highest filled and lowest empty levels at Γ, which may be a defect's, lie 0.37, 0.61, 0.82, 0.85 eV apart in the cells. It puts the six levels on each side of the gap 0.30 eV further apart, on average, than r²SCAN does.", "The cells' own indices are 4.689, 4.741, 4.801, 4.487, and those cells' mean density is 5.446 g/cm³.", "These cells' mean spectrum absorbs at the index's wavelength (α is about 40,000 cm⁻¹), so that figure is the real part."]}, "run_times": ["melt and quench on a learned NEP in LAMMPS, and an anneal on PET-MAD-S 1.6, 6 runs (100 atoms): 736 to 865 s each on 4 vCPUs (Intel Xeon).", "r²SCAN+rVV10 relaxation in VASP, 6 runs (100 atoms): 643 to 1,820 s each on 16 vCPUs (AMD EPYC, Intel Xeon).", "r²SCAN response to a field in VASP, with no result: 67 s on 16 vCPUs (Intel Xeon).", "r²SCAN+rVV10 elastic constants in VASP, 6 runs (100 atoms): 756 to 1,732 s each on 16 vCPUs (AMD EPYC, Intel Xeon).", "HSE06 levels in VASP, 4 runs (100 atoms): 233 to 349 s each on 16 vCPUs (AMD EPYC, Intel Xeon).", "r²SCAN optical spectrum in VASP, 4 runs (100 atoms): 452 to 782 s each on 16 vCPUs (AMD EPYC, Intel Xeon).", "r²SCAN response to a field in VASP, 3 runs (100 atoms): 1,940 to 3,741 s each on 16 vCPUs (AMD EPYC, Intel Xeon).", "r²SCAN+rVV10 force constants in VASP, 3 runs (100 atoms): 490 to 824 s each on 16 vCPUs (AMD EPYC, Intel Xeon)."]}